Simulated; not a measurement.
{"formula": "Mg4Ta2O9", "space_group": "P-3c1", "property": "a calculation that gave no result", "of": {"calculation": "a search for hops in a learned potential", "settings": {"ion": "Mg", "by": "interstitial"}}, "method": {"name": "a search for hops in a learned potential, for the crystal as relaxed in r²SCAN", "program": "UPET 0.3.1, and the DFT code"}, "notes": ["The remaining notes are on the crystal's structure and ground state.", "In a wide-gap oxide of Ti, V, Nb, Ta, Mo or W, the gap in r²SCAN is typically 0 to 15% below the measured edge of absorption, by our tests."], "structure": {"cell": {"a": 5.156, "c": 14.03}, "sites": [["Mg", "4d", "1/3", "2/3", 0.0162], ["Mg", "4d", "1/3", "2/3", 0.3094], ["Ta", "4c", 0, 0, 0.1426], ["O", "6f", 0.2885, 0, 0.25], ["O", "12g", 0.0287, 0.3467, 0.9153]], "relaxed_in": "r²SCAN", "starting_structure": "a measured one from the Crystallography Open Database"}, "ground_state": {"method": "r²SCAN", "program": "dft", "energy_above_hull_meV_per_atom": 0, "magnetic_order": "none"}, "notes_on_the_results": {"notes": ["No barrier is given for interstitial Mg in all three directions, since the search in the learned potential failed to reach the saddle of a hop that may decide the barrier, and a second search, in PET-OMat, gave no sound path either. So DFT had no sound path to calculate. The search ran in the learned potential PET-MAD, in a supercell of 90 atoms that repeats every 8.9 Å, with the crystal's lattice held. The interstitial and its saddles were then relaxed again in a cell of 270 atoms (15.5 Å), whose energies are given. The potential has no notion of charge. The interstitial can rest in several forms. Form A is at (0.33, 0.67, 0.17), with 6 O at 2.04 Å, 3 Ta at 3.05 Å, 2 Mg at 2.41 to 2.48 Å and 3 more Mg at 3.01 Å. Form B, which is 2.44 eV higher, is at (0.00, 0.00, 0.00), with 6 O at 2.00 to 2.05 Å and 2 Ta at 2.47 Å. Form C, which is 3.58 eV higher, is at (0.02, 0.30, 0.03), with 4 O at 1.85 to 1.95 Å, 2 Ta at 2.58 to 3.00 Å and 2 Mg at 2.39 to 2.52 Å. Energies are counted from the interstitial's lowest form. The interstitial's lowest hops are one from form A to form A, in which 2 atoms move, but not in step, by 2.99 and 1.97 Å, with its saddle at 2.04 eV; one from form A to form C, in which 2 atoms move together, by 2.14 and 2.03 Å, at 3.63 eV; one from form B to form C, of 1.53 Å, at 3.74 eV; one from form A to form C, of 2.62 Å, at 3.78 eV; one from form A to form A, in which 2 atoms move together, by 2.99 and 2.99 Å, at 3.82 eV. Of 52 candidate hops, 25 were followed to a saddle, and 16 of those proved to be several hops in a row. The search dropped 7 of the 52 beforehand, for lying over about 5 eV halfway or for sliding to another resting place. As the potential relaxes them, without DFT, the hops that it followed to a saddle cross the crystal in all three directions at 3.74 eV, which is at best an upper limit. That figure doesn't count as a value. Halfway along, and roughly relaxed by the potential in the smaller cell, one hop whose saddle wasn't reached lies at 2.50 eV. The search broke down there, so that is no result. Its band had its highest image at 3.84 eV when given up, which is no result either. The search was then repeated with PET-OMat as the potential. As the potential relaxes them, without DFT, the hops that it followed to a saddle cross the crystal in all three directions at 3.71 eV, which is at best an upper limit. That figure doesn't count as a value. Halfway along, and roughly relaxed by the potential in the smaller cell, one hop whose saddle wasn't reached lies at 3.38 eV. The search broke down there, so that is no result. Its band had its highest image at 3.56 eV when given up, which is no result either. Every barrier, place, length and energy here, but the perfect crystal's, comes from structures that the learned potential relaxed and DFT didn't. Fixed settings of the search for hops, unless a run says otherwise: BFGS relaxes the defect's forms to 0.015 eV/Å or for 150 steps, whichever comes first. Each hop is first relaxed halfway along, in up to 5 of the roomiest ways past the atoms in between. Only hops that may bear on a barrier, and a few more, get a band, by one of those ways. Another way gets one only if its middle lies below that band's top, so a lower way can be missed. A band starts with 5 to 9 images between its ends, and has springs of 1 eV/Å² and the improved tangent. FIRE moves it to 0.3 eV/Å or for 25 steps, and then, with its top image climbing and looser limits for the others, to 0.04 eV/Å or for 80 steps. A band that passes a resting place is split there. A top image that hasn't settled is then moved on its own, by BFGS. A hop is given up if its ends relax to other places, if over 0.12 eV/Å is left on its top image, or if an atom jumps over 2.2 Å between images. In a larger cell BFGS relaxes each form and saddle to 0.01 eV/Å or for 110 steps, with a saddle kept from moving along its unstable mode, or along its band if none is found. It counts as lost there if its fastest atom's distance to one of its 4 nearest neighbours changes by over 0.3 Å. Any band still running 120 minutes into the search is stopped, and so is any relaxation at 180 minutes. Fixed settings of the denser bands in PET-MAD: up to 12 hops that still have no saddle, and may decide the easiest path or the barrier that was asked for, get such bands from two starts, and keep the lower. Those have 7 to 35 images between their ends, whatever number the run has set, and springs of 5 eV/Å². FIRE moves them whole for up to 250 steps, and only then do their top images climb, by BFGS. They are given up 220 minutes into the search, and in this potential the search's other two limits on time are 180 minutes longer than usual. In the supercell the potential has 1.90 eV for the saddle that limits its own easiest path, and on the same structures, with no atom moved, a second potential, PET-OMat, has 2.08 eV."]}, "run_times": {"this_calculation": ["The learned potential PET-MAD, relaxations and nudged elastic bands for an interstitial's hops, then single points of the smaller cell in PET-OMat (91 atoms, at least 25 paths, minima and saddles relaxed again with 271 atoms): 5.1 h on 16 vCPUs (AMD EPYC).", "The learned potential PET-OMat, relaxations and nudged elastic bands for an interstitial's hops, then single points of the smaller cell in PET-MAD (91 atoms, at least 29 paths, minima and saddles relaxed again with 271 atoms): 4.5 h on 16 vCPUs (AMD EPYC).", "Together these used 153 vCPU-hours."]}}